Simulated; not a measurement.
{"formula": "Mg8Sn3Ge", "space_group": "Pm-3m", "property": "elastic stiffness", "method": {"name": "r²SCAN, from the stresses under strains of about 1% with the atoms relaxed, at 0 K", "program": "dft", "known_error": "In our tests of r²SCAN on semiconductors and insulators without moments, the bulk modulus was typically 6% from the measured one (167 crystals), and the shear modulus 4%, mostly too high (57). The strained cells have tetrahedra with Blöchl's correction."}, "notes": ["The constants are the independent ones, in Voigt's notation.", "The first three moduli are a polycrystal's, as Hill's means of Reuss's and Voigt's bounds, and they give the sound speeds and the Debye temperature. The hydrostatic bulk modulus is a single crystal's, in the limit of zero pressure. The minimum conductivity is Cahill's estimate of what vibrations alone would carry in the same solid fully disordered, at high temperature, and isn't the crystal's.", "An elastically stable crystal can still have unstable vibrations.", "The values leave out spin–orbit coupling.", "The remaining notes are on the crystal's structure and ground state.", "The ground state's two gaps alone don't show whether spin–orbit coupling has inverted the bands.", "With spin–orbit coupling a gap in r²SCAN is usually too narrow, unless the bands are inverted, so it needn't be nearer the real one than the gap without."], "caution": "The crystal's structure or ground state is in some doubt; see the notes after the results.", "values": {"bulk_modulus_GPa": 48.1, "shear_modulus_GPa": 39.0, "young_modulus_GPa": 92.0, "poisson_ratio": 0.18, "elastically_stable": true, "elastic_constants_GPa": {"C11": 95.6, "C12": 24.3, "C44": 41.3}, "density_g_per_cm3": 3.49, "hydrostatic_bulk_modulus_GPa": 48.1, "bulk_modulus_bounds_GPa": [48.1, 48.1], "shear_modulus_bounds_GPa": [38.9, 39.0], "universal_anisotropy_index": 0.02, "bulk_over_shear_modulus": 1.23, "young_moduli_along_x_y_z_GPa": [85.8, 85.8, 85.8], "linear_compressibilities_along_x_y_z_per_TPa": [6.93, 6.93, 6.93], "longitudinal_sound_speed_km_per_s": 5.35, "transverse_sound_speed_km_per_s": 3.34, "mean_sound_speed_km_per_s": 3.68, "debye_temperature_K": 376, "minimum_lattice_thermal_conductivity_W_per_m_K": 0.79}, "structure": {"cell": {"a": 6.665}, "sites": [["Mg", "8g", 0.2449, 0.2449, 0.2449], ["Sn", "3c", 0, 0.5, 0.5], ["Ge", "1a", 0, 0, 0]], "relaxed_in": "r²SCAN", "starting_structure": "a calculated one from the Alexandria database"}, "ground_state": {"method": "r²SCAN", "program": "dft", "energy_above_hull_meV_per_atom": 12, "magnetic_order": "none"}, "notes_on_the_results": {"notes": ["The remaining notes are on the crystal's structure and ground state.", "In r²SCAN, a gap as narrow as this crystal's is often half the real one, or less."]}, "run_times": {"this_property": ["r²SCAN relaxation in a fixed cell for the elastic constants, 2 runs (12 atoms, 10×10×10 k-mesh, 3 steps): 40 to 47 s each on 16 vCPUs (Intel Xeon)."]}}